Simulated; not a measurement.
{"formula": "Ca2NiRuO6", "space_group": "C2/m", "property": "surface energy and band edges", "of": {"face": "(0 0 1)", "termination": "half a plane of Ni, with O at 0.74 Å beneath it as cut"}, "method": {"name": "r²SCAN on a slab, with HSE06 for the band edges that are marked so", "program": "dft", "known_error": "Magnets with a gap are untested, and on ten faces of other crystals ionisation energies were on average 0.8 eV too low in r²SCAN and 0.4 eV off in HSE06, and up to 1.7 and 1.1 too low."}, "notes": ["The slab was started in the crystal's magnetic order, and no other was tried at the face.", "The moments are sizes, for each element's outermost atoms, however deep those lie. Each is within a sphere whose radius is about 0.4 of its atom's shortest bond, so a change in that bond at the face changes the value by that alone.", "The cut leaves half of one plane on each side, and a face that ends in a whole plane can have very different values.", "The cut breaks 12.0 Ni–O (1.90 to 2.08 Å) and 8.0 Ca–O (2.27 Å) bonds per nm², for the two new faces together.", "The slab's atoms weren't shaken in DFT, so any distortion that orders the orbitals at the face may have been missed. In our tests with a U on six faces whose ions have a choice of orbitals, shaking lowered two surface energies, by 12 and 23%.", "The slab is bare and stoichiometric. A learned potential (PET-OMat) chose its cut and starting positions, from which r²SCAN relaxed it, with its middle held. A reconstruction may have been missed.", "The remaining notes are on the crystal's structure and ground state.", "r²SCAN can choose the wrong magnetic order, or give one to a crystal that really has none."], "caution": "Some of these results are doubtful; see the notes after them.", "structure": {"cell": {"a": 9.472, "b": 5.296, "c": 5.359, "beta": 125.02}, "sites": [["Ca", "4i", 0.2518, 0, 0.7355], ["Ni", "2a", 0, 0, 0], ["Ru", "2d", 0, 0.5, 0.5], ["O", "4i", 0.2602, 0, 0.1678], ["O", "8j", 0.0529, 0.2469, 0.3004]], "relaxed_in": "r²SCAN", "starting_structure": "a calculated one from the Alexandria database", "slab": {"atoms": 100, "thickness_A": 21.9, "surface_cell": {"a": 5.3, "b": 9.47, "gamma": 90.0}}}, "values": {"surface_energy_J_per_m2": null, "ionisation_energy_eV": 4.51, "electron_affinity_eV": 4.28, "ionisation_energy_hse06_eV": 5.31, "electron_affinity_hse06_eV": 4.23, "gap_at_face_eV": 0.23, "tensile_surface_stress_averaged_over_directions_N_per_m": -1.0, "outer_atoms_move_out_from_slab_middle_A": {"Ni": -0.42}, "moment_within_spheres_of_topmost_atoms_μB": {"Ni": 1.35, "Ru": {"least": 0.88, "greatest": 1.32}}, "their_moment_within_spheres_in_the_crystal_μB": {"Ni": 1.04, "Ru": 1.38}}, "ground_state": {"method": "r²SCAN", "program": "dft", "energy_above_hull_meV_per_atom": 31, "magnetic_order": "antiferromagnetic"}, "notes_on_the_results": {"notes": ["Relaxed in a learned potential, the crystal would itself distort in this face's cell. That may have lowered the surface energy by up to 0.18 J/m², so it isn't given as a value. The slab's free planes may have distorted too, so its other values are less sure.", "HSE06 was run on a mesh that is coarse for a slab with no gap, so its band edges are less sure.", "In r²SCAN+U (U = 2.4 eV on Ni) the crystal is a metal. Here it's relaxed and cut without the U, which our slabs keep only for closed shells, or for magnets with a clear gap. The slab's d or f electrons may still have settled in other orbitals than the crystal's, which isn't checked directly.", "Another cut of this face, which the learned potential puts about as low or lower, wasn't calculated to the end or failed a check.", "The remaining notes are on the crystal's structure and ground state.", "Without a U, the gap in r²SCAN of a compound with moments on an open d shell can be several times too narrow.", "The ground state leaves out spin–orbit coupling, which is strong on Ru, and can change or remove the moments, and with them the order and any gap."]}, "run_times": {"this_property": ["The learned potential PET-OMat, first guess at the structure, which DFT may not use (20 atoms): 8 s on 4 vCPUs (Intel Xeon).", "The learned potential PET-OMat, screening and relaxations of candidate slabs, 5 runs: from 86 s (at most 96 atoms, 1 face) to 9.5 min (at most 200 atoms, 3 faces) on 16 vCPUs, summing to 23 min.", "r²SCAN relaxation in a fixed cell, 10 runs (spin-polarised, cell with vacuum): from 1.7 min (60 atoms, 15 k-points, 7 steps) to 9.1 min (100 atoms, 28 k-points, 6 steps) on 16 vCPUs (AMD EPYC), summing to 43 min.", "r²SCAN single point, 19 runs (spin-polarised): from 12 s (20 atoms, 144 k-points) to 12 min (100 atoms, 66 k-points, cell with vacuum) on 16 vCPUs, summing to 56 min.", "r²SCAN single point with band energies, 4 runs (spin-polarised): from 8 s (20 atoms, 96 k-points, bands at 1 k-point) to 16 min (120 atoms, 48 k-points, bands at 17 k-points, cell with vacuum) on 16 vCPUs, summing to 28 min.", "r²SCAN single point with band energies (20 atoms, 32 k-points, bands at 1 k-point, spin-polarised): 17 s on 4 vCPUs (Intel Xeon).", "HSE06 single point with band energies (20 atoms, 32 k-points, bands at 3 k-points, spin-polarised): 52 s on 16 vCPUs (AMD EPYC).", "HSE06 single point, 4 runs (spin-polarised, cell with vacuum): from 8.1 min (60 atoms, 8 k-points) to 18 min (60 atoms, 12 k-points) on 16 vCPUs (AMD EPYC), summing to 51 min.", "Together these used 54 vCPU-hours.", "These runs were for 4 cuts of its faces together."]}}